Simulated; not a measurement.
{"formula": "Fr2Rb2CuO2", "space_group": "C2/m", "property": "orbital make-up of the electronic states", "method": {"name": "r²SCAN+rVV10, with Löwdin's projections of the states", "program": "our DFT code", "known_error": "In our tests on 61 crystals, our DFT code and VASP agreed within 0.05 eV on a centre and 1 point on a share nine times in ten, but another choice of orbitals often changes a share by 10 to 60% of itself, and typically moves a centre by 0.1 eV, or by 0.3 for an early metal's d and 0.7 for a metal's p."}, "notes": ["Our DFT code projects the states on free atoms' orbitals, made orthogonal by Löwdin's method, and our own script averages over energy, so counts and shares are approximate.", "A shell's centre is the mean energy of the middle 80% of its filled states, over all its element's atoms, and its marks are the means around their 10% and 90% points. Its count includes its share of the bonds, so a formally empty shell has one too.", "What a shell has below the lowest energy that is counted, as in the 2s bands of N, O and F, is left out, so its count can be short.", "Energies are from the Fermi level, and states are counted down to −12 eV, or −17 for Rb 4p. A shell may have gaps between its marks, so its centre is a mean and needn't be a level. Weight in a distant band can pull a mark far out, and the centre too.", "Densities of states are of both spins, and are converged to about 5%, except beside narrow peaks and in dips. Those at the Fermi level are averaged over about 0.1 eV, so beside a steep edge they take in its tail.", "The empty d shells of Fr and Rb aren't projected on, though those of Ca, Sr and Ba are. So the other atoms' figures take in part of that weight, and can read up to about a fifth higher than they would beside one of those three.", "These states are calculated without spin–orbit coupling, which would split Rb 4p.", "The remaining notes are on the crystal's structure and ground state.", "Nearly all the compounds of Fr from which the hull is built are copies of like elements' compounds, so a missing competing phase is likelier than usual.", "r²SCAN binds monovalent Cu in oxides too weakly against divalent Cu and the metal, by about 0.1 eV for each Cu atom in our test against measurement. So it makes Cu₂O unstable against CuO and Cu, though the real one is stable."], "caution": "Some of these results are doubtful; see the notes after them.", "values": {"filled_shells": {"Rb 4p": {"electrons_per_atom": 5.9, "centre_eV": -12.58, "lower_mark_eV": -12.8, "upper_mark_eV": -12.4}, "Cu 3d": {"electrons_per_atom": 9.5, "centre_eV": -2.72, "lower_mark_eV": -4.3, "upper_mark_eV": -1.2}, "O 2p": {"electrons_per_atom": 5.3, "centre_eV": -3.15, "lower_mark_eV": -4.9, "upper_mark_eV": -1.2}}, "states_at_the_fermi_level_per_eV_per_atom": 0.2, "mean_states_per_eV_per_atom_in_ranges_from_the_fermi_level": {"−1.5 to 0 eV": 0.48, "−0.3 to 0 eV": 0.2, "0 to 0.3 eV": 0.17, "0 to 1.5 eV": 0.33}, "shares_at_the_fermi_level_percent": {"O 2p": 4, "Cu 3d": 1, "the rest": 95}, "states_at_the_fermi_level_per_eV_per_atom_of_its_element": {"Cu 3d": 0.013, "O 2p": 0.028}}, "structure": {"cell": {"a": 13.704, "b": 4.286, "c": 11.77, "beta": 128.37}, "sites": [["Fr", "4i", 0.4434, 0, 0.7179], ["Rb", "4i", 0.2582, 0, 0.88], ["Cu", "2a", 0, 0, 0], ["O", "4i", 0.09, 0, 0.9363]], "relaxed_in": "r²SCAN+rVV10", "starting_structure": "a guess, made by putting other elements into another crystal's structure, with its cell estimated from like compounds, by learned potentials and a fit to DFT's volumes"}, "ground_state": {"method": "r²SCAN+rVV10", "program": "our DFT code", "energy_above_hull_meV_per_atom": 5, "magnetic_order": "none"}, "notes_on_the_results": {"notes": ["Within 1.5 eV of the Fermi level the density of states, per eV and atom and averaged over about 0.1 eV, is highest (2.54) at −1.15 eV. It stays above half of that from −1.28 to −1.07 eV. Unaveraged, it is under 0.002, as in a gap or a very light band, from about −2.13 to −1.33 eV.", "The rest of the states lies in shells that aren't named, such as most elements' outer s, or in no orbital, as between the atoms. At the Fermi level it is so large that the named shells are a poor description. Most metals' empty p shells aren't projected on, so their neighbours' counts and shares take in part of that weight."]}, "run_times": {"this_property": ["Our DFT code, r²SCAN+rVV10 single point with density of states (7 atoms, 9×9×9 k-mesh, 17×17×17 k-mesh for the density of states): 1.7 min on 16 vCPUs (AMD EPYC)."]}}